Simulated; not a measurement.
{"formula": "BaMgNiF6", "space_group": "P-31c", "property": "magnetic ground state among collinear orders", "method": {"name": "r²SCAN+U (U = 2.4 eV on Ni)", "program": "dft", "known_error": "On oxides and halides with a U in our tests, it told rightly whether a magnet has a net moment or is an antiferromagnet in 158 of 184, missed measured ordered moments by 0.3 μB on average, and gave an order to 10 of 11 that really have none. Its competing phases and elements may have used one too. Put on one zero, their energies agreed within 0.13 meV per atom in nine of ten, but about one magnetic run in fifty ended in another state."}, "notes": ["The moments are spins alone, and a site's is that within a sphere whose radius is about 0.4 of its atom's shortest bond.", "In our tests on five chlorides and bromides, the gap in r²SCAN with a U was up to 1.5 eV too narrow. We have tested no fluoride, whose gap may be several eV too narrow."], "caution": "Some of these results are doubtful; see the notes after them.", "values": {"magnetic_order": "ferromagnetic", "kind_of_order_is_decided_in_this_method": false, "net_moment_μB_per_formula_unit": 2.0, "magnetisation_T": 0.17, "site_moments_μB": {"Ni": 1.75}, "list_of_orders": [{"order": "spins opposed in 2/3 of the Ni–Ni pairs at 5.30 Å and 1/3 at 6.36 Å", "energy_meV_per_magnetic_atom": -0.1}, {"order": "spins opposed in 2/3 of the Ni–Ni pairs at 5.30 Å and half at 6.36 Å", "energy_meV_per_magnetic_atom": -0.1}, {"order": "spins opposed in 2/3 of the Ni–Ni pairs at 5.30 Å and 2/3 at 6.36 Å", "energy_meV_per_magnetic_atom": -0.1}, {"order": "spins opposed in none of the Ni–Ni pairs at 5.30 Å and all at 6.36 Å", "energy_meV_per_magnetic_atom": 0.0}, {"order": "parallel spins", "energy_meV_per_magnetic_atom": 0}]}, "structure": {"cell": {"a": 5.296, "c": 11.162}, "sites": [["Ba", "2b", 0, 0, 0], ["Mg", "2c", "1/3", "2/3", 0.25], ["Ni", "2d", "2/3", "1/3", 0.25], ["F", "12i", 0.0032, 0.3791, 0.1502]], "relaxed_in": "r²SCAN+U (U = 2.4 eV on Ni)", "starting_structure": "a calculated one from the Alexandria database"}, "ground_state": {"method": "r²SCAN+U", "program": "dft", "energy_above_hull_meV_per_atom": 28}, "notes_on_the_results": {"notes": ["By their coarse meshes of k-points, the list's energies can be several meV off.", "The lowest orders that were compared lie within 1 meV per magnetic atom of each other, so in this method the crystal would order only below about 10 K, if at all, unless other pairs of spins couple more strongly.", "The magnetic order is undecided, since the lowest states are too close to rank with confidence. One of them has opposed spins and no net moment, and the values are for another.", "This is the lowest state found from seven collinear starts. The list's distances and energies, per Ni, are from rougher runs with fewer k-points, on the structure relaxed from parallel spins. The differences below zero are too small for those runs to tell, and weren't followed up. In the rougher runs, an opposed order at −0.1 meV per Ni has a gap in r²SCAN+U that is 0.06 eV wider than parallel spins'. The list leaves out further states, from 0.0 up."]}}